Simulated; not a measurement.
{"formula": "WAl5", "space_group": "P6_322", "property": "a calculation that gave no result", "of": {"calculation": "a core-hole calculation", "settings": {"element": "W"}}, "method": {"name": "a core-hole calculation, for the crystal as relaxed in r²SCAN", "program": "VASP 6.6.1"}, "structure": {"cell": {"a": 4.869, "c": 8.831}, "sites": [["W", "2c", "1/3", "2/3", 0.25], ["Al", "2b", 0, 0, 0.25], ["Al", "2d", "1/3", "2/3", 0.75], ["Al", "6g", 0.6629, 0, 0]], "relaxed_in": "r²SCAN", "starting_structure": "a calculated one from the Materials Project"}, "ground_state": {"method": "r²SCAN", "program": "our DFT code", "energy_above_hull_meV_per_atom": 0, "magnetic_order": "none"}, "notes_on_the_results": {"notes": ["The electrons did not reach self-consistency."]}, "run_times": {"this_calculation": ["VASP, r²SCAN ground state with its core levels (12 atoms, 600 k-points): 74 s on 16 vCPUs (AMD EPYC).", "VASP, r²SCAN ΔSCF core-level binding energy from a ground state and a core-hole run, with its SCF unconverged (36 atoms, 4×4×4 k-mesh): 31 min on 16 vCPUs (Intel Xeon).", "Together these used 8.7 vCPU-hours."]}}